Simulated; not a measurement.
{"formula": "K3SrCd2Cl9", "space_group": "P-3m1", "property": "spin–orbit splittings at the band edges", "method": {"name": "r²SCAN with spin–orbit coupling", "program": "dft", "known_error": "In our tests on 11 semiconductors with no atom heavier than tellurium, r²SCAN's split-off energies were typically 5% under the measured ones (in Carrier and Wei, arXiv:cond-mat/0403409), while its gaps are usually too narrow, and its spin splittings have had only one test against measurement (Sakano et al., arXiv:1205.3005)."}, "notes": ["The bands, and so the gap, were made self-consistent with spin–orbit coupling, with no atom moved.", "The crystal has an inversion, which with time reversal keeps every level twofold, so no band's spins are split.", "The remaining notes are on the crystal's structure and ground state.", "The gap of a halide in r²SCAN+rVV10 is typically 25 to 35% too narrow, by our tests."], "structure": {"cell": {"a": 7.371, "c": 9.591}, "sites": [["K", "1a", 0, 0, 0], ["K", "2d", "1/3", "2/3", 0.2619], ["Sr", "1b", 0, 0, 0.5], ["Cd", "2d", "1/3", "2/3", 0.8372], ["Cl", "3e", 0.5, 0, 0], ["Cl", "6i", 0.1659, 0.8341, 0.6922]], "relaxed_in": "r²SCAN+rVV10", "starting_structure": "a calculated one from the Alexandria database"}, "values": {"r²SCAN_gap_without_the_coupling_eV": 3.93, "r²SCAN_gap_with_the_coupling_eV": 3.91, "valence_top_at": "Γ", "conduction_bottom_at": "Γ", "valence_spin_splitting_meV": 0, "valence_spin_splitting_coefficient_α_eV_Å": 0, "conduction_spin_splitting_meV": 0, "conduction_spin_splitting_coefficient_α_eV_Å": 0}, "ground_state": {"method": "r²SCAN+rVV10", "program": "dft", "energy_above_hull_meV_per_atom": 89, "magnetic_order": "none"}, "notes_on_the_results": {"notes": ["Without the coupling, neither edge is a threefold level that lies clear of the other bands, so no split-off energy is given."]}, "run_times": {"this_property": ["r²SCAN single point, 2 runs (15 atoms): 7 s (18 k-points) and 13 s (100 k-points) on 4 vCPUs (Intel Xeon).", "r²SCAN single point with band energies, 2 runs (15 atoms, 18 k-points): 13 s (bands at 8 k-points) and 16 s (bands at 24 k-points) on 4 vCPUs (Intel Xeon).", "r²SCAN+SOC single point with band energies (15 atoms, 18 k-points, with a search for the band edges over many further k-points): 15 s on 16 vCPUs (Intel Xeon).", "Together these used 7.3 vCPU-minutes."]}}